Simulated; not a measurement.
{"what": "The passage of one N atom through monolayer h-BN with a four-atom hole (one N and its three neighbours) whose 6 rim atoms are replaced by O.", "series": ["Non-metal atoms through monolayer h-BN with a four-atom hole (one N and its three neighbours) whose 6 rim atoms are replaced by O (the atom changes)", "N atoms through openings in monolayer h-BN (the opening changes)"], "method": "Plane-wave PAW DFT in VASP 6.6.1, with Gaussian smearing of 0.01 eV, and a correction of the energy for the cell's dipole. Structures, and every value that names no other method, are from r²SCAN+rVV10 on Γ alone, at its own lattice constant. Structures, paths and vibrations are on quicker settings (450 eV, coarser grids and softer datasets), and the values under energies are single points at 500 eV. At each minimum and top the next lower total moment was tried too. So was the next higher, if the free guest and the empty sheet have that much, if moments were opposed, or if the gap for turning a spin was under 1.2 eV. Where a low-lying state had two or more unpaired electrons on separate atoms, one start with those opposed was tried as well. The values of HSE06+D3(BJ), rev-vdW-DF2, RPBE+D3(0) are single points at those structures, from r²SCAN+rVV10's lowest spin state and any of another total within 0.4 eV, and not their own minima or saddles. D3 is added by the library dftd3, with no three-body term. The periodic cell is neutral, with one guest, and the sheet free-standing, with no substrate or field. Spin is collinear, with no spin–orbit coupling. Energies are static, with no zero-point or thermal terms, except where they say so.", "search": "The learned potential PET-MAD-S 1.6 proposed the structures: it dropped the atom on up to ten spots of each face (or of one, where they're alike) and put it at 16 random places in the sheet, all within 3.1 Å of the defect's middle, and relaxed 1 way through, of which 1 had its minima relaxed in DFT. The minima and tops given here were then relaxed in r²SCAN+rVV10, with every atom free and the cell fixed, by our own optimiser. A hop's images were roughly relaxed across it, each with a spring to its proposed place, and its saddle was then converged with no spring. A saddle's order was tested only in the guest's own vibrations. The atom was also dropped into the widest channel in r²SCAN+rVV10 itself, and straight over the potential's best landing if that lay within the sheet and no other drop had reached it. The potential disfavours an unbonded atom, so DFT also followed the way straight through the widest channel. The potential's ways were then considered only if that had a barrier of over 0.3 eV, and without their hops to or from minima over its top. The path is the lowest over all those hops, which may be joined through copies by symmetry. Hops that looked far lower than the highest weren't climbed. No path was tried on which the atom stays behind in place of one of the sheet's, or carries one away, so a lower route may exist.", "lab_check": "This kind missed its only measured barrier: r²SCAN+rVV10 gives 4.2 eV for H through flat graphene, four times the 1.0 eV that one lab infers for it (Sun et al., arXiv:1912.09220), perhaps of another process. H's binding to graphene is within 3% of a value inferred from its lifetime on graphite, and Si's bond in graphene's vacancy within 4% of its imaged length. Six of seven observed sites or moments are right. The exception is H on h-BN, which is seen on B in a thin film, and here rests unbonded. Nothing is checked for the chalcogenides, or for a barrier at a defect.", "known_errors": "The search can miss a lower path or minimum. Two random cases that were searched again, harder and from another seed, gave the same within 1 meV, which is too few to say how often. The cell's size is still untested for atoms. The other functionals are at the main one's lattice constant, so part of their spread is strain. In graphene and h-BN, RPBE gains about 0.8 eV for each Å by which the sheet's bonds lengthen in all, which can be most of a low barrier, and rev-vdW-DF2 a third of that. ", "definitions": "A minimum counts if the guest has pulled none of the sheet's atoms from its place and lies within 3.9 Å of the defect's axis, or else only where no other was found. A landing is the lowest such one that an atom dropped from that side relaxed into, which can lie within the sheet, or any lower one on the paths at over 0.5 Å from the middle on that side, if the way from there has the same top. A barrier is the path's top over that landing, so it leaves out the energy to get away again afterwards. The binding energy is the free atom's and the empty sheet's, less that of the deepest minimum that counts, which needn't lie on the path. A height is over the sheet's middle plane, as that lies about the atom. ", "empty_sheet": {"cell": "B33O6N29", "lattice_constant_A": 2.498, "faces_are_alike": true, "widest_straight_channel_radius_to_the_nuclei_A": 2.55, "buckling_A": 0.01, "cell_moment_muB": 0, "gap_between_the_cells_levels_at_Γ_eV": {"r²SCAN+rVV10": 5.37, "HSE06+D3(BJ)": 5.85}, "about": "It was relaxed from the lowest form that an earlier search, in our DFT code, had found from starts near the plain cut. One whose atoms have hopped to other sites could be lower.", "largest_move_as_the_opening_relaxed_A": 0.1}, "free_atom_moment_muB": {"r²SCAN+rVV10": 3.0, "HSE06+D3(BJ)": 3.0, "rev-vdW-DF2": 3.0, "RPBE+D3(0)": 3.0}, "outcome": "In r²SCAN+rVV10 the top lies 0.4 eV over the free atom, so a landed atom leaves the sheet more easily than it passes, unless leaving has as high a barrier, which wasn't calculated. The guest is one of the sheet's own elements, so it can fill an empty site, or change places with one of the sheet's atoms. Only its own passage was searched, and such an exchange may be far easier, so no rate is given.", "energies": {"barrier_from_above_eV": {"r²SCAN+rVV10": 0.48, "HSE06+D3(BJ)": 0.55, "rev-vdW-DF2": 0.54, "RPBE+D3(0)": 0.7}, "binding_energy_eV": {"r²SCAN+rVV10": 0.11, "HSE06+D3(BJ)": 0.08, "rev-vdW-DF2": 0.11, "RPBE+D3(0)": 0.08}, "top_over_the_free_atom_eV": {"r²SCAN+rVV10": 0.36, "HSE06+D3(BJ)": 0.47, "rev-vdW-DF2": 0.43, "RPBE+D3(0)": 0.62}, "deepest_minimum_over_half_a_molecule_of_N₂_eV": {"r²SCAN+rVV10": 4.66, "HSE06+D3(BJ)": 4.79, "rev-vdW-DF2": 5.01, "RPBE+D3(0)": 4.95}, "top_over_half_a_molecule_of_N₂_eV": {"r²SCAN+rVV10": 5.14, "HSE06+D3(BJ)": 5.34, "rev-vdW-DF2": 5.55, "RPBE+D3(0)": 5.65}, "deepest_minimum_over_an_adatom_on_the_perfect_sheet_eV": {"r²SCAN+rVV10": 0.06, "HSE06+D3(BJ)": 0.12, "rev-vdW-DF2": 0.41, "RPBE+D3(0)": 0.33}, "top_over_an_adatom_on_the_perfect_sheet_eV": {"r²SCAN+rVV10": 0.54, "HSE06+D3(BJ)": 0.67, "rev-vdW-DF2": 0.95, "RPBE+D3(0)": 1.03}}, "agreement": {"barrier_from_above": "The 4 functionals span 0.22 eV (46% of r²SCAN+rVV10's value), and agree on the sign.", "binding_energy": "The 4 functionals span 0.030 eV (27% of r²SCAN+rVV10's value), and agree on the sign.", "top_over_the_free_atom": "The 4 functionals span 0.26 eV (72% of r²SCAN+rVV10's value), and agree on the sign.", "note": "At the top the sheet's bonds are 0.12 Å shorter in all than at the landing. By a fit across our cases, that alone raises RPBE+D3(0)'s value by about 0.1 eV, as the sheet isn't at its own lattice constant, so the spread here isn't that of the fully relaxed methods."}, "the_guest's_vibrations_per_cm": {"about": "Harmonic, and negative where imaginary. The sheet is held still, so the top's lowest, which is taken as the one along the path, can be real. Those under about 100, or 200 for H, are within the noise.", "at_the_landing_from_above": [-48, 19, 59], "at_the_top": [-146, 275, 280]}, "what_zero_point_energy_would_add_to_the_barrier_eV": 0.02, "landing_from_above": {"height_A": 1.98, "nearest_neighbours_A": {"O": [3.18, 3.19, 3.22, 3.25, 3.28, 3.3], "B": [3.46, 3.55, 3.57]}, "moment_in_the_guest's_paw_sphere_muB": 2.07, "guest_bader_charge_e": -0.01, "largest_move_of_a_sheet_atom_A": 0.05, "cell_moment_muB": {"r²SCAN+rVV10": 3.0, "HSE06+D3(BJ)": 3.0, "rev-vdW-DF2": 3.0, "RPBE+D3(0)": 3.0}, "gap_between_the_cells_levels_at_Γ_eV": {"r²SCAN+rVV10": 3.86, "HSE06+D3(BJ)": 4.92}}, "top_of_the_path": {"height_A": 0.01, "nearest_neighbours_A": {"O": [2.57, 2.57, 2.57, 2.58, 2.58, 2.58], "B": [2.93, 2.93, 2.93]}, "moment_in_the_guest's_paw_sphere_muB": 2.06, "guest_bader_charge_e": -0.04, "largest_move_of_a_sheet_atom_A": 0.03, "cell_moment_muB": {"r²SCAN+rVV10": 3.0, "HSE06+D3(BJ)": 3.0, "rev-vdW-DF2": 3.0, "RPBE+D3(0)": 3.0}, "gap_between_the_cells_levels_at_Γ_eV": {"r²SCAN+rVV10": 4.37, "HSE06+D3(BJ)": 5.76}, "energy_of_deforming_the_sheet_alone_eV": 0.02}, "held_in_the_widest_channel": {"about": "In r²SCAN+rVV10 on the quicker settings, with the atom held at the height at which that is narrowest, and all else roughly relaxed on a spring. It needn't be a minimum or a saddle.", "over_the_free_atom_eV": 0.37}, "lower_minimum_with_an_atom_of_the_sheet_out_of_its_place": {"under_the_deepest_that_counts_on_the_quicker_settings_eV": 0.93, "height_A": -0.31, "from_the_axis_A": 2.6, "nearest_neighbours_A": {"O": [1.31], "B": [1.47, 1.48]}, "sheet_bonds_opened": ["B–O from 1.38 to 2.41 Å", "B–O from 1.37 to 2.39 Å"]}, "path": {"about": "From above to below, in r²SCAN+rVV10 on the quicker settings. Energies count from the landing from above, and the images' include the smearing's entropy. Images are only roughly relaxed, on springs, and can lie a few per cent over a saddle. Of two humps in a hop that mirror each other only one was climbed.", "steps": [{"minimum_eV": 0.0, "height_A": 1.98, "nearest_neighbours_A": {"O": [3.18, 3.19, 3.22, 3.25, 3.28, 3.3], "B": [3.46, 3.55, 3.57]}}, {"hop": "climbed", "top_eV": 0.48, "images_height_A": [1.98, 1.5, 1.0, 0.5, 0.01, -0.5, -1.0, -1.5, -1.98], "images_eV": [0.0, 0.03, 0.15, 0.36, 0.48, 0.36, 0.15, 0.03, 0.0], "images_cell_moment_muB": [3.0, 3.0, 3.0, 3.0, 3.0, 3.0, 3.0, 3.0, 3.0]}, {"minimum_eV": 0.0, "height_A": -1.98, "nearest_neighbours_A": {"O": [3.18, 3.19, 3.22, 3.25, 3.28, 3.3], "B": [3.46, 3.55, 3.57]}}], "crosses_this_far_from_the_axis_A": 0.0}, "structures": {"about": "Cartesian positions in Å, from r²SCAN+rVV10, of the guest and then of 24 of the sheet's atoms about its way.", "cell": [[14.99, 0.0, 0.0], [-7.495, 12.982, 0.0], [0.0, 0.0, 14.0]], "empty": ["B -2.44 2.88 0.00", "O -1.20 2.25 0.00", "N -2.49 4.33 0.00", "B 1.27 -3.55 0.00", "O 1.35 -2.17 0.00", "O 2.55 -0.08 0.00", "B 0.00 2.92 0.00", "O 1.20 2.25 0.00", "N 0.00 4.36 0.00", "B 2.53 -1.46 0.00", "N 3.77 -2.18 0.00", "B 3.71 0.67 0.00", "N 4.99 -0.01 0.00", "B 2.44 2.88 0.00", "N 3.69 2.13 0.00", "N 2.49 4.33 0.00", "N -3.77 -2.18 0.00", "B -3.71 0.67 0.00", "O -2.55 -0.08 0.00", "N -3.69 2.13 0.00", "B -1.27 -3.55 0.00", "N 0.00 -4.26 0.00", "B -2.53 -1.46 0.00", "O -1.35 -2.17 0.00"], "landing_from_above": ["N 0.02 0.09 1.97", "B -2.44 2.88 -0.02", "O -1.20 2.25 -0.04", "N -2.49 4.33 -0.01", "B 1.27 -3.55 0.00", "O 1.35 -2.17 0.00", "O 2.55 -0.09 -0.01", "B 0.00 2.92 -0.03", "O 1.20 2.25 -0.05", "N 0.00 4.36 0.00", "B 2.53 -1.46 0.00", "N 3.77 -2.18 0.02", "B 3.71 0.67 -0.01", "N 4.99 -0.01 0.00", "B 2.44 2.88 -0.03", "N 3.68 2.13 -0.02", "N 2.49 4.33 -0.01", "N -3.77 -2.18 0.01", "B -3.71 0.67 -0.01", "O -2.55 -0.09 -0.01", "N -3.68 2.13 -0.02", "B -1.27 -3.55 0.00", "N 0.00 -4.26 -0.01", "B -2.53 -1.46 0.00", "O -1.35 -2.17 -0.01"], "top_of_the_path": ["N 0.00 0.00 0.02", "B -2.44 2.89 0.01", "O -1.21 2.28 0.01", "N -2.49 4.33 0.00", "B 1.28 -3.56 0.01", "O 1.37 -2.18 0.02", "O 2.57 -0.09 0.01", "B 0.00 2.93 0.01", "O 1.21 2.27 0.01", "N 0.00 4.37 0.00", "B 2.54 -1.47 0.01", "N 3.78 -2.18 0.00", "B 3.72 0.67 0.01", "N 5.00 -0.01 0.00", "B 2.44 2.89 0.01", "N 3.69 2.13 0.01", "N 2.49 4.33 0.00", "N -3.78 -2.18 0.00", "B -3.72 0.67 0.01", "O -2.57 -0.09 0.02", "N -3.69 2.13 0.01", "B -1.28 -3.56 0.01", "N 0.00 -4.26 0.01", "B -2.54 -1.47 0.01", "O -1.37 -2.18 0.02"]}, "run_times": ["r²SCAN+rVV10 relaxations of the perfect sheet's unit in VASP, at eight lattice constants (2 atoms): 412 s on 8 vCPUs (AMD EPYC).", "r²SCAN+rVV10 relaxation in VASP, with any trials of other spin states, 6 runs (68 to 69 atoms): 237 to 8,155 s each on 16 vCPUs (AMD EPYC, Intel Xeon).", "a search for resting places and paths, by the learned potential PET-MAD-S 1.6 (69 atoms): 290 s on 8 vCPUs (AMD EPYC).", "r²SCAN+rVV10 relaxation of one image across its path, in VASP, 28 runs (69 atoms): 530 to 5,515 s each on 16 vCPUs (AMD EPYC, Intel Xeon).", "r²SCAN+rVV10 search for a saddle in VASP, with the guest's vibrations and any trials of other spin states there, 2 runs (69 atoms): 3,334 to 7,891 s each on 16 vCPUs (AMD EPYC).", "r²SCAN+rVV10 search for a saddle in VASP, which didn't settle (69 atoms): 5,371 s on 16 vCPUs (AMD EPYC).", "single points in VASP, with any trials of other spin states, by r²SCAN+rVV10, rev-vdW-DF2, RPBE+D3(0), 3 runs (68 to 69 atoms): 576 to 1,639 s each on 16 vCPUs (AMD EPYC, Intel Xeon).", "single points in VASP, with any trials of other spin states, by r²SCAN+rVV10, HSE06+D3(BJ), 3 runs (68 to 69 atoms): 384 to 838 s each on 32 vCPUs (AMD EPYC).", "single points in VASP, with any trials of other spin states, by r²SCAN+rVV10 (68 atoms): 187 s on 16 vCPUs (Intel Xeon).", "the guest's vibrations by finite differences, in r²SCAN+rVV10, in VASP (69 atoms): 1,084 s on 16 vCPUs (AMD EPYC).", "single points in VASP, with any trials of other spin states, by r²SCAN+rVV10, rev-vdW-DF2, RPBE+D3(0), 2 runs (1 to 2 atoms): 128 to 479 s each on 8 vCPUs (AMD EPYC).", "single points in VASP, with any trials of other spin states, by r²SCAN+rVV10, HSE06+D3(BJ), 2 runs (1 to 2 atoms): 149 to 303 s each on 8 vCPUs (AMD EPYC).", "single points in VASP, with any trials of other spin states, by r²SCAN+rVV10 (1 atoms): 145 s on 8 vCPUs (AMD EPYC).", "r²SCAN+rVV10 relaxation in VASP, with any trials of other spin states (2 atoms): 235 s on 8 vCPUs (AMD EPYC)."]}